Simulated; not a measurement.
{"formula": "CuAuZn2", "space_group": "Fm-3m", "property": "surface energy and work function", "of": {"face": "(1 1 0)", "termination": "CuAuZn2, with CuAuZn2 at 2.15 Å beneath it as cut"}, "method": {"name": "r²SCAN on a slab", "program": "dft", "known_error": "In our r²SCAN tests, work functions were 0.2 eV too low on average and up to 0.7 (37 faces of 16 crystals), and five elements' mean surface energies within 21% of measurement; compounds' are untested."}, "notes": ["The surface stress is rough: in our test on one face of a metal, it went from 0.8 to 1.9 N/m with the mesh and the thickness.", "The cut breaks 15.2 Au–Zn (2.64 Å), 15.2 Cu–Au (3.05 Å), 15.2 Cu–Zn (2.64 Å) and 15.2 Zn–Zn (3.05 Å) bonds per nm², for the two new faces together.", "The slab is bare and stoichiometric. A learned potential (PET-OMat) chose its cut and starting positions, from which r²SCAN relaxed it, with its middle held. A reconstruction may have been missed, and no other thickness was tried.", "The values leave out spin–orbit coupling.", "The remaining notes are on the crystal's structure and ground state.", "A real form can lie above another if it is made at high pressure or temperature. DFT can also misrank two forms, as r²SCAN puts rutile above anatase, and hcp Co above bcc."], "structure": {"cell": {"a": 6.094}, "sites": [["Cu", "4a", 0, 0, 0], ["Au", "4b", 0.5, 0.5, 0.5], ["Zn", "8c", 0.25, 0.25, 0.25]], "relaxed_in": "r²SCAN", "starting_structure": "a measured one from the Crystallography Open Database", "slab": {"atoms": 28, "thickness_A": 15.1, "surface_cell": {"a": 4.31, "b": 6.09, "gamma": 90.0}}}, "values": {"surface_energy_J_per_m2": 1.1, "work_function_eV": 4.8, "tensile_surface_stress_averaged_over_directions_N_per_m": 3.1, "outer_atoms_move_out_from_slab_middle_A": {"Cu": -0.11, "Au": 0.0, "Zn": 0.11}}, "ground_state": {"method": "r²SCAN", "program": "dft", "energy_above_hull_meV_per_atom": 15, "magnetic_order": "none"}, "notes_on_the_results": {"notes": ["The remaining notes are on the crystal's structure and ground state.", "The crystal lies 15 meV per atom above another structure of this formula, one from Alexandria in space group I-4m2."]}, "run_times": {"this_property": ["The learned potential PET-OMat, first guess at the structure, which DFT may not use (4 atoms): 9 s on 4 vCPUs (AMD EPYC).", "The learned potential PET-OMat, screening and relaxations of candidate slabs, 3 runs (at most 112 atoms): from 39 s (1 face) to 2.4 min (8 faces) on 16 vCPUs (AMD EPYC), summing to 3.8 min.", "r²SCAN relaxation in a fixed cell, 4 runs (cell with vacuum): from 14 s (16 atoms, 81 k-points, 4 steps) to 60 s (40 atoms, 45 k-points, 4 steps) on 16 vCPUs (AMD EPYC), summing to 2.5 min.", "r²SCAN single point, 5 runs: from 28 s (8 atoms, 2,002 k-points) to 79 s (40 atoms, 91 k-points, cell with vacuum) on 16 vCPUs (AMD EPYC), summing to 3.9 min.", "r²SCAN single point, 3 runs: from 24 s (4 atoms, 3,211 k-points) to 43 s (4 atoms, 3,627 k-points) on 4 vCPUs (AMD EPYC), summing to 1.7 min.", "Together these used 2.8 vCPU-hours.", "These runs were for 4 cuts of its faces together."]}}